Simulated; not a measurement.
{"formula": "FeTe", "space_group": "Cmme", "property": "the elastic constants, and the bulk, shear and Young's moduli, in HSE06+D3", "method": {"name": "small strains in HSE06, starting from the crystal as relaxed in HSE06+D3", "program": "dft", "run_in": "HSE06+D3", "in_general": "The crystal is relaxed in HSE06, with D3 dispersion if its ground state is in HSE06+D3 or has layers, chains or molecules, and strained slightly along each independent direction, in its magnetic order. Each cell's atoms are relaxed on a coarse k-mesh, and r²SCAN's change of stress on a fine one corrects for that, except in magnetic, correlated or nearly gapless insulators. The moduli are Hill's means at 0 K. The DFT code relaxes the crystal and each strained cell's atoms, and gives the stresses. Our own scripts combine them and fit the constants.", "caveats": ["Real crystals have extra Fe between the layers, as in Fe₁.₀₅Te. It is left out here."]}, "caution": "Some of these results are doubtful; see the notes after them.", "values": {"bulk_modulus_in_HSE06+D3_in_GPa": null, "shear_modulus_in_HSE06+D3_in_GPa": null, "Young's_modulus_in_HSE06+D3_in_GPa": null}, "structure": {"cell": {"a": 5.503, "b": 5.971, "c": 5.865}, "sites": [["Fe", "4a", 0.25, 0, 0], ["Te", "4g", 0, 0.25, 0.285]], "relaxed_in": "HSE06+D3", "starting_structure": "a calculated one from the Materials Project"}, "notes_on_the_results": {"notes": ["There are no reliable elastic constants in HSE06+D3. A strained cell lies 0.5 meV per atom higher than it would if its stress were linear in the strain, so the stresses give no reliable elastic constants. That can happen where a strain lets an open shell's orbitals or spins settle into another state, or where the crystal is near an instability.", "A linear fit to the stresses all the same gives, in GPa, C₁₁ = 571, C₁₂ = 386, C₁₃ = 68.5, C₂₂ = 371, C₂₃ = 53.4, C₃₃ = 47.5, C₄₄ = 22.7, C₅₅ = 26.6, C₆₆ = 20.2 (atoms relaxed under strains of about 1%, x along a and y in the plane of a and b). Hill's mean of those gives a bulk modulus of 135 GPa and a shear modulus of 35.6 GPa. These numbers may be far off, and don't count as results."], "on_the_method": {"caveats": ["D3's coefficients change steeply with this crystal's size, which may have given it a false cell, energy, modulus or magnetic order."]}}, "run_times": {"this_calculation": ["HSE06+D3 relaxation in a fixed cell for the elastic constants, 7 runs (8 atoms, 48 k-points, spin-polarised): from 29 s (4 steps) to 62 s (6 steps) on 16 vCPUs, summing to 5.1 min."]}}